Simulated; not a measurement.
{"property": "migration barrier of a dopant or an impurity", "host": "In2O3", "host_structure": "bixbyite", "guest": "Be", "defect": "interstitial Be", "charge": 2, "unpaired_electrons": 0, "choice_of_charge": "Only this charge was tried. It needn't be the stable one at a given Fermi level.", "definition": "The highest point of the lowest path that was found on which the guest can travel without end in at least one direction, counted from the defect's lowest form (a form is a relaxed local minimum), at a fixed charge and spin. As for diffusion in equilibrium, the path needn't pass through that form, though a guest that starts there has to get out of it first. The guest may take a host atom's site while that atom stays beside it (within 3.3 Å for the lowest form, unless the path has a lower one, and about 4.7 Å on the way, or 0.3 Å more in the larger cell). It leaves out the energy to form the defect, and any trapping at others.", "method": "Plane-wave PAW DFT in our DFT code, on the host's r²SCAN lattice, with the supercell fixed and all atoms free. Forms were relaxed from many starts and joined by climbing-image elastic bands, in r²SCAN at 420 eV, in 80 sites with one mean-value k-point. The search then went on from its low forms and hops in 320 sites with one mean-value k-point. In all it took 109 relaxations and 70 bands in r²SCAN. r²SCAN's barrier is from single points on the deciding structures, at 520 eV with 2×2×2 k-points. HSE06's adds to each of those the change from r²SCAN to HSE06 in the 80-site cell, where both relaxed the forms and the bands. HSE06 had no search of its own. The barrier has no spin polarisation. Single points at 420 eV, with the searches' k-points, then tested the lowest form and the highest saddle against r²SCAN's triplet and, if that lay under 2.5 eV above, against a start with opposite spins. Warnings about magnetism can come from those. A charged cell has a uniform background, and no correction, which would nearly cancel in a barrier. There is no zero-point, thermal, spin–orbit or added dispersion term.", "known_errors": "Against measured barriers of interstitials, r²SCAN missed 13 in covalent semiconductors, mostly silicon, by 0.11 eV on average (at worst 0.75 too low); 5 of H, Li and He in TiO₂, SnO₂ and In₂O₃ by 0.42 eV on average (at worst 1.15 too low); and 10 loosely measured ones, most in nitrides, by 0.43 eV on average (at worst 1.15 too low). HSE06 did about as well. None was of a halogen or in HfO₂, ZrO₂ or Al₂O₃, and a measured barrier can include trapping or be along a harder direction. The search can miss a lower form or path. A second one, with other random starts and twice the effort, moved 3 of 97 barriers by over 0.1 eV. VASP, on the same structures, came within 0.02 eV of 18 r²SCAN barriers of closed-shell defects in hosts with a gap, on average, and 0.11 at worst.", "migration_barrier_eV": {"r2SCAN": 1.65, "HSE06": 1.81}, "r2SCAN_barrier_is_for_travel": "in all three dimensions", "directions": {"about": "These are r²SCAN's as relaxed, and those by extent count from form A. Directions and planes are in the conventional cell, and stand for their equivalents, which together may span more dimensions than one path does. All but the lowest had a lighter search, and so are upper bounds.", "r2SCAN_barriers_by_extent_of_travel_eV": {"in all three dimensions": 1.65}}, "path": {"about": "Structures and energies here are r²SCAN's as relaxed, before the final single points, and energies count from form A. A letter stands for all of a form's copies by symmetry, and a hop may be taken either way. Up to five of the lowest forms are listed, with those on the path. Other atoms than those named may lie well off their sites.", "forms": {"A": {"r2SCAN_energy_eV": 0.0, "is": "Be between the sites. Nearest to the guest are 4 O at 1.62 to 1.68 Å."}, "B": {"r2SCAN_energy_eV": 0.13, "is": "Be between the sites. Nearest to the guest are 3 O at 1.53 to 1.55 Å."}, "C": {"r2SCAN_energy_eV": 1.45, "is": "Be between the sites. Nearest to the guest are 4 O at 1.62 to 1.72 Å."}, "D": {"r2SCAN_energy_eV": 1.45, "is": "Be between the sites. Nearest to the guest are 3 O at 1.59 to 1.60 Å."}, "E": {"r2SCAN_energy_eV": 1.52, "is": "Be between the sites. Nearest to the guest are 3 O at 1.57 to 1.58 Å."}}, "hops": [{"hop": 1, "between": ["A", "D"], "largest_moves": "Be by 1.9 Å", "r2SCAN_energies_along_it_eV": [0.0, 0.15, 0.24, 1.09, 1.65, 1.45], "is_the_highest": true}], "a_sequence_of_hops_that_repeats": [1, 1], "at_the_highest_saddle": "Nearest to the guest are 3 O at 1.61 to 1.74 Å and 1 O at 2.09 Å.", "in_HSE06": "Its value is from another path than this one, which comes close in r²SCAN."}, "r2SCAN_as_relaxed_by_sites_in_the_supercell_eV": {"80": 1.73, "320": 1.65, "80, for the larger cell's form and saddle": 1.73}, "structures": {"about": "The cells are the host's r²SCAN ones. The atoms are those within 4.5 Å of the guest, in Å from it, as r²SCAN relaxed them. The saddle needn't lie beside the lowest form.", "space_group": "Ia-3 (206)", "conventional_cell_ang": [[10.157, 0.0, 0.0], [0.0, 10.157, 0.0], [0.0, 0.0, 10.157]], "supercell_ang": [[-10.157, 10.157, 10.157], [10.157, -10.157, 10.157], [10.157, 10.157, -10.157]], "lowest_form": ["Be 0.00 0.00 0.00", "O 0.89 -0.90 -1.01", "O -0.89 -0.90 1.01", "O -1.04 0.96 -0.91", "O 1.04 0.96 0.91", "In 0.00 -2.64 0.00", "In 0.00 2.66 0.00", "In 0.08 0.47 -2.67", "In -0.08 0.47 2.67", "In 2.66 0.45 -0.40", "In -2.66 0.45 0.40", "O 1.41 1.86 -1.61", "O -1.41 1.86 1.61", "O -1.34 -3.26 -1.58", "O 1.34 -3.26 1.58", "O -1.32 -0.98 -3.52", "O 1.32 -0.98 3.52", "O 3.66 -0.51 1.19", "O -3.66 -0.51 -1.19", "In 2.21 -2.16 -2.55", "In -2.21 -2.16 2.55", "O 1.45 -3.70 -1.21", "O -1.45 -3.70 1.21", "O 3.72 -1.01 -1.59", "O -3.72 -1.01 1.59", "O 1.47 -0.58 -3.87", "O -1.47 -0.58 3.87", "O -1.02 4.05 -1.17", "O 1.02 4.05 1.17", "In -2.86 -2.10 -2.53", "In 2.86 -2.10 2.53", "O -1.00 1.83 -3.90", "O 1.00 1.83 3.90"], "highest_saddle": ["Be 0.00 0.00 0.00", "O 0.10 0.46 -1.54", "O 0.06 -1.56 0.44", "O -1.62 0.48 0.39", "O 2.02 0.24 0.52", "In -1.71 -1.14 -1.14", "In 1.67 1.91 -0.87", "In 1.28 -0.80 2.22", "O 0.11 2.93 0.14", "O -0.31 0.57 2.91", "In -1.22 2.12 1.76", "O -0.34 -2.19 -2.29", "In 1.26 -0.77 -2.97", "In 0.90 -3.32 -0.82", "O -2.74 -2.28 0.22", "O -2.79 0.22 -2.24", "O 2.81 0.62 -2.21", "In -1.29 -2.95 1.76", "O 2.42 -2.17 -1.75", "In 3.74 -0.75 -0.78", "In -1.32 1.43 -3.38", "In -3.40 1.77 -0.80", "O 0.06 -2.21 3.30", "O 2.86 2.98 0.62", "O 2.47 0.66 3.33", "O -2.67 3.25 0.57", "In -3.91 -0.89 1.47", "O -2.21 2.95 -2.21", "O -2.69 -1.73 2.94", "In 3.77 1.46 1.78", "O 0.16 3.34 2.94", "O 0.11 0.22 -4.44", "O -0.32 -4.42 0.61"]}, "warnings_in_any_run_including_those_set_aside": {"cutoff_below_recommended": "The cutoff of 420 eV is below the recommended 500 eV.", "neb_end_point": "The last end point is at least 0.061 eV higher than another geometry on the same side of the energy maximum, so the barrier from this end point is underestimated.", "lost_moment": "An atom or the cell lost its initial magnetic moment."}, "run_times": ["a first look at one charge, with several r²SCAN relaxations side by side, in our DFT code (81 atoms): 126 s on 16 vCPUs (AMD EPYC).", "a stretch of the search, which is many r²SCAN relaxations and elastic bands, in our DFT code, 2 runs (81 atoms): 1,293 to 3,112 s each on 16 vCPUs (AMD EPYC).", "r²SCAN single point, in our DFT code, 2 runs (81 atoms): 15 to 17 s each on 16 vCPUs (AMD EPYC).", "a stretch of the search, which is many r²SCAN relaxations and elastic bands, in our DFT code (321 atoms): 6,034 s on 32 vCPUs (AMD EPYC).", "r²SCAN single point, at the higher cutoff and on the finer mesh, in our DFT code, 4 runs (321 atoms): 578 to 636 s each on 16 vCPUs (AMD EPYC).", "relaxations in r²SCAN and then in HSE06, in our DFT code, 2 runs (81 atoms): 84 to 87 s each on 16 vCPUs (AMD EPYC).", "elastic bands in r²SCAN and then in HSE06, with their ends' relaxations, in our DFT code, 2 runs (81 atoms): 314 to 335 s each on 16 vCPUs (AMD EPYC).", "HSE06 single point, in our DFT code (81 atoms): 53 s on 16 vCPUs (AMD EPYC).", "r²SCAN single points that test a closed shell against spin-polarised states, in our DFT code (321 atoms): 547 s on 32 vCPUs (AMD EPYC).", "r²SCAN and HSE06 single points that test a closed shell against spin-polarised states, in our DFT code (81 atoms): 173 s on 16 vCPUs (AMD EPYC).", "r²SCAN single points that test a closed shell against spin-polarised states, in our DFT code (81 atoms): 46 s on 16 vCPUs (AMD EPYC)."]}